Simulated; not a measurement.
{"formula": "Cu3SbSe4", "space_group": "I-42m", "property": "relaxed structure and ground state", "method": {"name": "revPBE", "program": "dft", "in_general": "The crystal is relaxed with density functional theory in a plane-wave PAW code, using revPBE, a GGA functional, with spin. DFT starts from a learned potential's guess (PET-MAD or PET-OMat) where that lies near the starting structure, and from the starting structure too where the guess goes far. A few collinear magnetic orders are tried wherever a moment survives, and the relaxation keeps the starting symmetry unless such an order lowers it. All this is at 0 K, for perfectly ordered crystals, without zero-point energy, spin–orbit coupling, a Hubbard U or long-range dispersion forces."}, "structure": {"cell": {"a": 5.782, "c": 11.509}, "sites": [["Cu", "2a", 0, 0, 0], ["Cu", "4d", 0, 0.5, 0.25], ["Sb", "2b", 0, 0, 0.5], ["Se", "8i", 0.233, 0.233, 0.134]], "relaxed_in": "revPBE", "starting_structure": "a measured one from the Crystallography Open Database", "before_relaxation": {"space_group": "I-42m", "cell": {"a": 5.661, "c": 11.28}, "sites": [["Cu", "2a", 0, 0, 0], ["Cu", "4d", 0, 0.5, 0.25], ["Sb", "2b", 0, 0, 0.5], ["Se", "8i", 0.2421, 0.2421, 0.1313]]}}, "values": {"volume_Å3_per_atom": 24.05, "density_g_per_cm3": 5.42, "formation_energy_eV_per_atom": -0.152, "band_gap_eV": 0.0, "magnetic_order": "none"}, "measured": ["Measured at an unlisted temperature: a = 5.661 Å and c = 11.280 Å (Zeitschrift für Kristallographie 209, 685, 1994; COD 8104120). The relaxed volume is 6.4% larger. In the measured cell, the relaxed fractional coordinates put every atom within 0.08 Å of its measured place."], "notes_on_the_results": {"notes": ["Relaxed Cu₃SbSe₄: space group I-42m, 8 atoms in the primitive cell, 24.05 Å³ per atom, 5.42 g/cm³", "Neighbours: Cu1 has 4 Se at 2.45 Å [CuSe₄ tetrahedron, angles 102 to 113°]. Cu2 has 4 Se at 2.45 Å [CuSe₄ tetrahedron, angles 107 to 114°]. Sb has 4 Se at 2.67 Å [SbSe₄ tetrahedron]. Se has 3 Cu at 2.45 Å and 1 Sb at 2.67 Å.", "Formation energy: −0.152 eV per atom, from fcc Cu (space group Fm-3m), rhombohedral Sb (space group R-3m) and trigonal Se (space group P3_121).", "Magnetism: no moments. No lower state came from starting with parallel spins.", "Band gap (revPBE): none, so it is a metal. The density of states at the Fermi level, averaged over about 0.1 eV, is 0.37 per eV per atom."]}, "run_times": {"this_calculation": ["revPBE single point, 5 runs (8 atoms): from 10 s (200 k-points, light settings) to 54 s (200 k-points, spin-polarised, light settings) on 4 vCPUs (Intel Xeon), summing to 2.3 min.", "revPBE relaxation (8 atoms, 200 k-points, 5 steps): 68 s on 4 vCPUs (Intel Xeon).", "revPBE single point with band energies (8 atoms, 245 k-points, bands at 105 k-points): 48 s on 4 vCPUs (Intel Xeon).", "Together these used 17 vCPU-minutes."]}}